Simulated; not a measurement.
{"formula": "C4H5O3F3", "space_group": "C2", "property": "orbital make-up of the electronic states", "method": {"name": "r²SCAN+rVV10, with Löwdin's projections of the states", "program": "our DFT code", "known_error": "In our tests on 61 crystals, our DFT code and VASP agreed within 0.05 eV on a centre and 1 point on a share nine times in ten, but another choice of orbitals often changes a share by 10 to 60% of itself, and typically moves a centre by 0.1 eV, or by 0.3 for an early metal's d and 0.7 for a metal's p."}, "notes": ["Our DFT code projects the states on free atoms' orbitals, made orthogonal by Löwdin's method, and our own script averages over energy, so counts and shares are approximate.", "A shell's centre is the mean energy of the middle 80% of its filled states, over all its element's atoms, and its marks are the means around their 10% and 90% points. Its count includes its share of the bonds, so a formally empty shell has one too.", "Energies are from the valence-band top, and states are counted down to −12 eV. A shell may have gaps between its marks, so its centre is a mean and needn't be a level. Weight in a distant band can pull a mark far out, and the centre too.", "The shares of the highest filled and the lowest empty state are means over any states that are degenerate with them. Those within 0.3 eV can differ, since a flatter band nearby can outweigh that state.", "The rest of the states lies in shells that aren't named, such as most elements' outer s, or in no orbital, as between the atoms.", "The remaining notes are on the crystal's structure and ground state.", "In a crystal of molecules, the gap in r²SCAN+rVV10 was typically 35 to 45% narrower than by G₀W₀ in our tests."], "caution": "Some of these results are doubtful; see the notes after them.", "structure": {"cell": {"a": 10.397, "b": 5.823, "c": 10.226, "beta": 113.33}, "sites": [["C", "4c", 0.0574, 0, 0.2706], ["C", "4c", 0.1682, 0.7464, 0.142], ["C", "4c", 0.1726, 0.9784, 0.2156], ["C", "4c", 0.1824, 0.5027, 0.6609], ["H", "4c", 0.0436, 0.9785, 0.8181], ["H", "4c", 0.0628, 0.169, 0.3177], ["H", "4c", 0.069, 0.8689, 0.3502], ["H", "4c", 0.1581, 0.4212, 0.1701], ["H", "4c", 0.2195, 0.1325, 0.0667], ["O", "4c", 0.157, 0.5725, 0.2171], ["O", "4c", 0.1596, 0.1583, 0.119], ["O", "4c", 0.1761, 0.7358, 0.0265], ["F", "4c", 0.0808, 0.4935, 0.7112], ["F", "4c", 0.1568, 0.339, 0.5621], ["F", "4c", 0.1705, 0.7067, 0.5959]], "relaxed_in": "r²SCAN+rVV10", "starting_structure": "a measured one from the Crystallography Open Database"}, "values": {"filled_shells": {"C 2p": {"electrons_per_atom": 2.2, "centre_eV": -5.01, "lower_mark_eV": -9.4, "upper_mark_eV": -1.8}, "H 1s": {"electrons_per_atom": 0.6, "centre_eV": -5.17, "lower_mark_eV": -10.7, "upper_mark_eV": -2.3}, "O 2p": {"electrons_per_atom": 4.7, "centre_eV": -3.36, "lower_mark_eV": -8.2, "upper_mark_eV": -0.4}, "F 2p": {"electrons_per_atom": 5.3, "centre_eV": -5.01, "lower_mark_eV": -8.9, "upper_mark_eV": -3.0}}, "shares_within_0.3_eV_of_the_valence_band_top_percent": {"O 2p": 76, "C 2p": 14, "H 1s": 3, "F 2p": 3, "the rest": 4}, "shares_within_0.3_eV_of_the_conduction_band_bottom_percent": {"C 2p": 54, "O 2p": 34, "H 1s": 2, "F 2p": 2, "the rest": 8}, "shares_of_the_highest_filled_state_percent": {"O 2p": 72, "C 2p": 17, "F 2p": 4, "H 1s": 3, "the rest": 5}, "shares_of_the_lowest_empty_state_percent": {"C 2p": 54, "O 2p": 33, "H 1s": 2, "F 2p": 2, "the rest": 10}}, "ground_state": {"method": "r²SCAN+rVV10", "program": "our DFT code", "energy_above_hull_meV_per_atom": 190, "magnetic_order": "none"}, "notes_on_the_results": {"notes": ["What a shell has below the lowest energy that is counted, as in the 2s bands of N, O and F, is left out, so its count can be short. That limit may run through a band here, so the marks and centres of H 1s may depend on it.", "The remaining notes are on the crystal's structure and ground state.", "Its volume ends 7% smaller than in the measured structure from which it began. The calculation leaves out thermal and zero-point expansion."]}, "run_times": {"this_property": ["Our DFT code, r²SCAN+rVV10 single point with density of states (30 atoms, 5×5×5 k-mesh, 12×12×12 k-mesh for the density of states): 2.0 min on 16 vCPUs (AMD EPYC)."]}}